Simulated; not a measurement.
{"formula": "Sr2Pt4Sn3Bi", "space_group": "P-4m2", "property": "orbital make-up of the electronic states", "method": {"name": "r²SCAN, with Löwdin's projections of the states", "program": "our DFT code", "known_error": "In our tests on 61 crystals, our DFT code and VASP agreed within 0.05 eV on a centre and 1 point on a share nine times in ten, but another choice of orbitals often changes a share by 10 to 60% of itself, and typically moves a centre by 0.1 eV, or by 0.3 for an early metal's d and 0.7 for a metal's p."}, "notes": ["Our DFT code projects the states on free atoms' orbitals, made orthogonal by Löwdin's method, and our own script averages over energy, so counts and shares are approximate.", "A shell's centre is the mean energy of the middle 80% of its filled states, over all its element's atoms, and its marks are the means around their 10% and 90% points. Its count includes its share of the bonds, so a formally empty shell has one too.", "Energies are from the Fermi level, and states are counted down to −12 eV, or −17 for Sn 5s, Sn 5p, Bi 6s and Bi 6p. A shell may have gaps between its marks, so its centre is a mean and needn't be a level. Weight in a distant band can pull a mark far out, and the centre too.", "Densities of states are of both spins, and are converged to about 5%, except beside narrow peaks and in dips. Those at the Fermi level are averaged over about 0.1 eV, so beside a steep edge they take in its tail.", "The rest of the states lies in shells that aren't named, such as most elements' outer s, or in no orbital, as between the atoms. Most metals' empty p shells aren't projected on, so their neighbours' counts and shares take in part of that weight.", "The empty d shell of Sr is projected on for the shares, and not for the counts.", "The d shell of Sr is wide enough to take in part of the neighbours' states, so its weight at the Fermi level can be too high.", "These states are calculated without spin–orbit coupling, which would split Bi 6p, Pt 5d and Sn 5p."], "values": {"filled_shells": {"Pt 5d": {"electrons_per_atom": 9.2, "centre_eV": -3.37, "lower_mark_eV": -4.8, "upper_mark_eV": -1.8}, "Sn 5s": {"electrons_per_atom": 1.5, "centre_eV": -7.75, "lower_mark_eV": -9.3, "upper_mark_eV": -2.0}, "Sn 5p": {"electrons_per_atom": 2.9, "centre_eV": -3.35, "lower_mark_eV": -5.7, "upper_mark_eV": -0.5}, "Bi 6s": {"electrons_per_atom": 1.8, "centre_eV": -11.46, "lower_mark_eV": -12.5, "upper_mark_eV": -4.3}, "Bi 6p": {"electrons_per_atom": 3.4, "centre_eV": -3.68, "lower_mark_eV": -6.9, "upper_mark_eV": -0.7}}, "states_at_the_fermi_level_per_eV_per_atom": 0.45, "mean_states_per_eV_per_atom_in_ranges_from_the_fermi_level": {"−1.5 to 0 eV": 0.48, "−0.3 to 0 eV": 0.43, "0 to 0.3 eV": 0.48, "0 to 1.5 eV": 0.39}, "shares_at_the_fermi_level_percent": {"Sn 5p": 35, "Pt 5d": 26, "Sr 4d": 17, "Bi 6p": 7, "Sn 5s": 5, "Bi 6s": 1, "the rest": 9}, "states_at_the_fermi_level_per_eV_per_atom_of_its_element": {"Sr 4d": 0.4, "Pt 5d": 0.29, "Sn 5s": 0.069, "Sn 5p": 0.53, "Bi 6s": 0.059, "Bi 6p": 0.3}}, "structure": {"cell": {"a": 4.756, "c": 10.554}, "sites": [["Sr", "2g", 0, 0.5, 0.2404], ["Pt", "1a", 0, 0, 0], ["Pt", "1b", 0.5, 0.5, 0], ["Pt", "2g", 0, 0.5, 0.633], ["Sn", "1c", 0.5, 0.5, 0.5], ["Sn", "2g", 0, 0.5, 0.8825], ["Bi", "1d", 0, 0, 0.5]], "relaxed_in": "r²SCAN", "starting_structure": "a calculated one from the Alexandria database"}, "ground_state": {"method": "r²SCAN", "program": "our DFT code", "energy_above_hull_meV_per_atom": 32, "magnetic_order": "none"}, "notes_on_the_results": {"notes": ["Within 1.5 eV of the Fermi level the density of states, per eV and atom and averaged over about 0.1 eV, is highest (0.58) at −1.00 eV. Within 1.5 eV of the Fermi level it is lowest (0.27) at +1.45 eV."]}, "run_times": {"this_property": ["Our DFT code, r²SCAN single point with density of states, 2 runs (10 atoms, 256 k-points, 1,372-point k-mesh for the density of states): 43 to 44 s each on 16 vCPUs (AMD EPYC).", "Of these, the runs added for the analysis of the shells (methods run: r²SCAN) used 11 vCPU-minutes.", "Of these, the runs added for the analysis of the Fermi level (methods run: r²SCAN) used 12 vCPU-minutes.", "A calculation may also rest on runs that weren't added for it."]}}